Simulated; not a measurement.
{"formula": "Y2SiO5", "space_group": "C2/c", "property": "relaxed structure and ground state", "method": {"name": "revPBE", "program": "dft", "in_general": "The crystal is relaxed with density functional theory in a plane-wave PAW code, using revPBE, a GGA functional, with spin. DFT starts from a learned potential's guess (PET-MAD or PET-OMat) where that lies near the starting structure, and from the starting structure too where the guess goes far. A few collinear magnetic orders are tried wherever a moment survives, and the relaxation keeps the starting symmetry unless such an order lowers it. All this is at 0 K, for perfectly ordered crystals, without zero-point energy, spin–orbit coupling, a Hubbard U or long-range dispersion forces."}, "structure": {"cell": {"a": 14.57, "b": 6.868, "c": 10.622, "beta": 122}, "sites": [["Y", "8f", 0.038, 0.2437, 0.4711], ["Y", "8f", 0.1433, 0.1145, 0.8393], ["Si", "8f", 0.1817, 0.4098, 0.3053], ["O", "8f", 0.0156, 0.0923, 0.8943], ["O", "8f", 0.0904, 0.4853, 0.1365], ["O", "8f", 0.1228, 0.2179, 0.3296], ["O", "8f", 0.203, 0.1482, 0.678], ["O", "8f", 0.2017, 0.4234, 0.9287]], "relaxed_in": "revPBE", "starting_structure": "a measured one from the Crystallography Open Database", "before_relaxation": {"space_group": "C2/c", "cell": {"a": 14.402, "b": 6.721, "c": 10.41, "beta": 122.2}, "sites": [["Y", "8f", 0.037, 0.243, 0.466], ["Y", "8f", 0.141, 0.122, 0.835], ["Si", "8f", 0.181, 0.407, 0.308], ["O", "8f", 0.015, 0.102, 0.897], ["O", "8f", 0.089, 0.498, 0.143], ["O", "8f", 0.118, 0.213, 0.318], ["O", "8f", 0.202, 0.157, 0.67], ["O", "8f", 0.203, 0.429, 0.94]]}}, "values": {"volume_Å3_per_atom": 14.08, "density_g_per_cm3": 4.21, "formation_energy_eV_per_atom": -3.214, "band_gap_eV": 4.93, "least_direct_gap_eV": 4.93, "magnetic_order": "none"}, "measured": ["Measured at an unlisted temperature: a = 14.402 Å, b = 6.721 Å, c = 10.410 Å and β = 122.20° (Kristallografiya 15, 926, 1970; COD 1542007). The relaxed volume is 5.7% larger. In the measured cell, the relaxed fractional coordinates put every atom within 0.12 Å of its measured place."], "notes_on_the_results": {"notes": ["Relaxed Y₂SiO₅: space group C2/c, 32 atoms in the primitive cell, 14.08 Å³ per atom, 4.21 g/cm³", "Neighbours: Y1 has 7 O (6 at 2.22 to 2.41 and 1 at 2.79 Å). Y2 has 6 O at 2.23 to 2.33 Å. Si has 4 O (1 at 1.64, 2 at 1.65 and 1 at 1.67 Å) [SiO₄ tetrahedron, angles 103 to 113°]. O1 has 4 Y at 2.22 to 2.41 Å. O2, O4 and O5 have 1 Si at 1.64 to 1.65 Å and 2 Y at 2.30 to 2.39 Å. O3 has 1 Si at 1.67 Å and 3 Y (1 at 2.30, 1 at 2.40 and 1 at 2.79 Å). The shortest Y–Si distance is 3.20 Å and Y–Y 3.48 Å.", "Formation energy: −3.214 eV per atom, from hcp Y (space group P6_3/mmc), Si (space group Fd-3m) and O₂ molecules.", "Magnetism: no moments survive from a start with parallel spins.", "Band gap (revPBE): 4.93 eV, direct, at Γ."]}, "run_times": {"this_calculation": ["The learned potential PET-MAD, first guess at the structure, which DFT may not use (32 atoms): 14 s on 4 vCPUs (Intel Xeon).", "revPBE single point (32 atoms, 30 k-points, spin-polarised): 27 s on 4 vCPUs (AMD EPYC).", "revPBE single point (32 atoms, 100 k-points): 10 s on 16 vCPUs (AMD EPYC).", "revPBE relaxation (32 atoms, 30 k-points, 10 steps): 69 s on 16 vCPUs (Intel Xeon).", "revPBE single point with band energies (32 atoms, 24 k-points, bands at 65 k-points): 11 s on 16 vCPUs (AMD EPYC).", "revPBE single point with band energies (32 atoms, 24 k-points, bands at 5 k-points): 21 s on 4 vCPUs (Intel Xeon).", "Together these used 28 vCPU-minutes."]}}